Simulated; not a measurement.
{"formula": "Cs2TlSbF6", "space_group": "R3", "property": "effective masses", "method": {"name": "r²SCAN without spin–orbit coupling or phonons, as the bare bands' conductivity masses, averaged over each edge's carriers at 300 K", "program": "The DFT code and BoltzTraP2 26.3.1", "known_error": "Without spin–orbit coupling, masses in compounds of Tl, Pb, Bi, Po or At can be far off, and in our tests on two lead chalcogenides were about four times the measured ones or more."}, "notes": ["A carrier's mass is the harmonic mean over directions.", "The distance to the next band is the least at one k-point, among the states within 0.1 eV of the edge.", "Spin–orbit coupling on its heavy atoms can change the masses markedly.", "Coordinates of k are in the reciprocal axes of the conventional cell.", "The remaining notes are on the crystal's structure and ground state.", "Without spin–orbit coupling, the gap in r²SCAN of a halide of Tl or Pb is typically about 10% too narrow.", "With spin–orbit coupling a gap in r²SCAN is usually too narrow, so it needn't be nearer the real one than the gap without."], "structure": {"cell": {"a": 6.992, "c": 15.861}, "sites": [["Cs", "3a", 0, 0, 0], ["Cs", "3a", 0, 0, 0.4967], ["Tl", "3a", 0, 0, 0.2433], ["Sb", "3a", 0, 0, 0.7585], ["F", "9b", 0.1033, 0.3609, 0.8086], ["F", "9b", 0.1542, 0.7346, 0.3439]], "relaxed_in": "r²SCAN", "starting_structure": "a calculated one from the Alexandria database"}, "values": {"electron_mass_mₑ": 0.8, "electron_masses_by_direction_mₑ": {"in the ab plane": 0.81, "along c": 0.8}, "electron_density_of_states_mass_mₑ": 1.7, "effective_density_of_conduction_states_at_300_K_per_cm3": 5.8e+19, "conduction_bottom_at": "zone-boundary point k = (0, 0.5, 1)", "distance_to_the_next_conduction_band_eV": 0.0, "hole_mass_mₑ": 1.5, "hole_masses_by_direction_mₑ": {"in the ab plane": 1.4, "along c": 1.7}, "hole_density_of_states_mass_mₑ": 1.4, "effective_density_of_valence_states_at_300_K_per_cm3": 4.3e+19, "valence_top_at": "Γ", "distance_to_the_next_valence_band_eV": 1.74}, "ground_state": {"method": "r²SCAN", "program": "dft", "energy_above_hull_meV_per_atom": 55, "magnetic_order": "none"}, "run_times": {"this_property": ["r²SCAN single point with band energies (10 atoms, 50 k-points, bands at 56 k-points): 29 s on 4 vCPUs (Intel Xeon).", "r²SCAN single point with band energies, 4 runs (10 atoms, 50 k-points): from 30 s (bands at 260 k-points) to 33 s (bands at 320 k-points) on 16 vCPUs (Intel Xeon), summing to 2.1 min.", "BoltzTraP2, band interpolation and Boltzmann transport (10 atoms, 3 bands, 579 irreducible k-points): 5 s on 4 vCPUs (AMD EPYC).", "Together these used 36 vCPU-minutes."]}}